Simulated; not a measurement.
{"formula": "GaAlGe", "space_group": "F-43m", "property": "Bader charges", "method": {"name": "r²SCAN, with Bader's analysis of the density", "program": "our DFT code", "known_error": "In our tests on over 100 crystals, our DFT code's and VASP's mean charges of an element differed by 0.01 e in the median, and by about 0.3 e at most, in perchlorates, where our DFT code's match a calculation with all the electrons."}, "notes": ["A Bader charge is not an oxidation state: in a salt it's usually smaller, and in an alloy it also counts how the atoms share the space.", "Our own script averages the atoms' charges, and gives any maximum of the density on a bond between two like atoms of a non-metal or metalloid to those atoms.", "Electrons between the atoms, as in an electride, count as an atom's unless the density has a maximum there."], "structure": {"cell": {"a": 6.197}, "sites": [["Ga", "4a", 0, 0, 0], ["Al", "4c", 0.25, 0.25, 0.25], ["Ge", "4b", 0.5, 0.5, 0.5]], "relaxed_in": "r²SCAN", "starting_structure": "a calculated one from the Alexandria database"}, "values": {"mean_charges_e": {"Ga": -0.31, "Al": 1.31, "Ge": -1.0}, "mean_basin_volumes_Å3": {"Ga": 21.9, "Al": 10.5, "Ge": 27.0}}, "ground_state": {"method": "r²SCAN", "program": "our DFT code", "energy_above_hull_meV_per_atom": 152, "magnetic_order": "none"}, "run_times": {"this_property": ["Our DFT code, r²SCAN single point with Bader charges (3 atoms, 9×9×9 k-mesh): 7 s on 4 vCPUs (Intel Xeon)."]}}